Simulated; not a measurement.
{"formula": "V2Ni9Rh", "space_group": "P4/mmm", "property": "Bader charges", "method": {"name": "r²SCAN, with Bader's analysis of the density", "program": "our DFT code", "known_error": "In our tests on over 100 crystals, our DFT code's and VASP's mean charges of an element differed by 0.01 e in the median, and by about 0.3 e at most, in perchlorates, where our DFT code's match a calculation with all the electrons."}, "notes": ["Sites are numbered by element in the order of the structure's list, and are given only where an element's atoms differ by 0.05 e or more.", "A Bader charge is not an oxidation state: in a salt it's usually smaller, and in an alloy it also counts how the atoms share the space.", "Our own script averages the atoms' charges, and gives any maximum of the density on a bond between two like atoms of a non-metal or metalloid to those atoms.", "Electrons between the atoms, as in an electride, count as an atom's unless the density has a maximum there."], "caution": "The crystal's structure or ground state is in some doubt; see the notes after the results.", "values": {"mean_charges_e": {"V": 1.16, "Ni": -0.22, "Rh": -0.37}, "charges_of_unlike_sites_e": {"Ni1": 0.1, "Ni2": -0.36, "Ni3": -0.34, "Ni4": -0.16}, "mean_basin_volumes_Å3": {"V": 9.0, "Ni": 11.1, "Rh": 14.6}}, "structure": {"cell": {"a": 3.547, "c": 10.536}, "sites": [["V", "2g", 0, 0, 0.3297], ["Ni", "1c", 0.5, 0.5, 0], ["Ni", "2e", 0, 0.5, 0.5], ["Ni", "2h", 0.5, 0.5, 0.3375], ["Ni", "4i", 0, 0.5, 0.1758], ["Rh", "1a", 0, 0, 0]], "relaxed_in": "r²SCAN", "starting_structure": "a calculated one from the Alexandria database"}, "ground_state": {"method": "r²SCAN", "program": "our DFT code", "energy_above_hull_meV_per_atom": 76, "magnetic_order": "antiferromagnetic", "kind_of_order_is_decided_in_this_method": false}, "notes_on_the_results": {"notes": ["The remaining notes are on the crystal's structure and ground state.", "The magnetic order is undecided, since the lowest states are too close to rank with confidence. DFT often gives a metal weak moments that the real one lacks, so this one's may not be real."]}, "run_times": {"this_property": ["Our DFT code, r²SCAN single point with Bader charges (24 atoms, 400 k-points, spin-polarised): 4.0 min on 16 vCPUs (Intel Xeon)."]}}